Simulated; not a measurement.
{"formula": "RuIrO4", "space_group": "I4_1md", "property": "magnetic moments under pressure", "method": {"name": "r²SCAN, from cells of slightly less and more volume with the shape and atoms relaxed, at 0 K", "program": "dft", "known_error": "In our tests of r²SCAN on three strongly magnetic metals, the net moment's fall with pressure was within 12% of the measured one in two of them, but three times too small in YFe₂, and in 29 crystals whose d ln m/d ln V was 1 or more, another meta-GGA found no magnetic order in half, and typically differed by a factor of two in the rest."}, "notes": ["The values leave out spin–orbit coupling.", "The remaining notes are on the crystal's structure and ground state.", "Without a U, r²SCAN can turn an insulating oxide or halide with moments into a metal.", "The magnetic orders were compared without spin–orbit coupling, which is strong on Ru, and can change which is lowest.", "r²SCAN can give a metal moments that are too large, or that the real one lacks, and can choose the wrong order."], "values": {"log_moment_slope_with_log_volume": 3.08, "hydrostatic_bulk_modulus_GPa": 277}, "structure": {"cell": {"a": 6.344, "c": 6.286}, "sites": [["Ru", "4a", 0, 0, 0], ["Ir", "4a", 0, 0, 0.4986], ["O", "8b", 0, 0.1926, 0.7502], ["O", "8b", 0, 0.1926, 0.2484]], "relaxed_in": "r²SCAN", "starting_structure": "a calculated one from the Open Quantum Materials Database"}, "ground_state": {"method": "r²SCAN", "program": "dft", "energy_above_hull_meV_per_atom": 0, "magnetic_order": "antiferromagnetic"}, "notes_on_the_results": {"notes": ["With 2% less and more volume (steps of 0.02 in ln V), and the shape and atoms relaxed, in the same magnetic order, the pressure changes by +5.79 and −5.29 GPa, which is a bulk modulus of 277 GPa. Each 1% of volume changes a by 0.40% and c by 0.19%.", "The integral of the spin density's size, which is 0.22 μB per atom, changes by −6.60% when squeezed and by +5.70% when stretched, so d ln m/d ln V is 3.08.", "The remaining notes are on the crystal's structure and ground state.", "Spin–orbit coupling takes the ground state's density of states at the Fermi level from 0.23 to 0.28 per eV per atom."]}, "run_times": {"this_property": ["r²SCAN relaxation in a fixed cell, 5 runs (12 atoms, 9×9×9 k-mesh, spin-polarised): from 28 s (2 steps) to 55 s (4 steps) on 16 vCPUs (AMD EPYC), summing to 3.6 min."]}}